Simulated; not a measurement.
{"film": "amorphous In–Ga oxide (In:Ga = 2:1)", "defect": "a doubly ionised oxygen vacancy", "series": "Oxygen vacancies in whole cells of amorphous In–Ga–Zn oxides, from film to film", "method": "Plane-wave PAW DFT in our DFT code, at the one k-point (¼, ¼, ¼) and at the film's own fixed lattice. r²SCAN found the structures, with the middle of a smooth cutoff at 330 eV in the searches and then at 540 eV. HSE06, DD-PBE0 and HISS are single points at those structures, at 510 eV. DD-PBE0 has 1/ε∞ = 0.259 of exact exchange, by the film's calculated ε∞, and HISS is a double range-separated hybrid. An even number of electrons was relaxed without spin, and then tested for a lower magnetic state in r²SCAN, but not in the hybrids. \"HSE06, relaxed\" has each structure converged again in HSE06. The search alone was at the k-point (½, ½, ½). A site is named by the metals about its O in the perfect film. A vacancy's site is the O's place that is left over when all O are matched to those by the least movement. The vacancy was relaxed at every O, and again with each near O halfway into it. Further starts came from a learned potential, which relaxed nine hard shakes at every O, and annealed the 16 lowest sites for 16 ps at up to 900 K. The neutral vacancy was relaxed at every O and about the lowest ionised forms, with metals drawn together, but had no anneal of its own, which may raise the level. A neutral form counts only if it keeps its electrons, though one that gives them to the conduction band may lie lower. A minimum or a hop wasn't kept if its atoms that move over 0.5 Å (16 or more, for a neutral form) form a chain across the cell, and so join their own images. A glass can relax for good when it's disturbed. So at low or limiting minima the defect was undone and the film relaxed, and any gain of over 0.05 eV was added back there, and at each minimum that is nearer to that film than to the first. That test can miss a gain, so a low site may still owe some of its depth to one. It can also find a gain that a form hadn't taken, which puts that form too high. A vacancy's O was put back in its own place and in other holes, 24 of them for the lowest sites. A minimum's chain across the cell was counted from the first film. But once the search had ended, up to two refused minima of charge +2 were tested further, if they lay over 0.05 eV under the lowest and had no chain as counted from a film that had relaxed for good. Each was kept if it stayed that low after more tests for a gain, and also after allowing for its change against plain vacancies in a cell four times as large. A gain that those tests found was also added back at any kept minimum that is nearer to its film than to every earlier one. The table's energies are r²SCAN single points at 540 eV on the search's structures. An O's lowest minimum may also be one that the search for hops came upon, and the low sites were searched hardest. The cell's lowest were relaxed again at 540 eV. A linear fit of ours, of the hybrids' energies to interatomic distances, then picked any further minima of charge +2 that a hybrid might put under the lowest, and up to three of those were converged too. One was passed over if it lay in another relaxed film, or if its own or a neighbour's undoing showed a gain in r²SCAN, or by that fit one of over half its depth in a hybrid. No value is the fit's. A formation energy has the Fermi level at the same method's conduction edge, with the atoms at rest, counts O from ½O₂ and H from ½H₂, and has Kumagai and Oba's correction for a charge's images, as the mean over the cell's converged structures at that charge. The level is the Fermi level at which the lowest forms that were found at the two charges tie, wherever they lie in the cell. It's counted from that edge, so one in the gap is negative. Lengths, charges and harmonic wavenumbers are r²SCAN's. In, Ga and Zn count as bonded to O within 2.65, 2.35 and 2.5 Å, and to H within 2.45, 2.2 and 2.25. A bond to O is broken or made if it passes that by 0.15 Å on both sides.", "film's_making": "The film is modelled by 8 cubic, periodic and stoichiometric cells of 180 atoms, with no surface and no hydrogen of their own. A learned potential cooled each from a melt, at 10 K/ps from 1,900 to 700 K, at no pressure. r²SCAN relaxed the cells to zero pressure, though a cube keeps a shear stress of about 1 GPa, and aged them: it put a vacancy (neutral, and +2) or a proton at each O, or a hydride beside each metal atom, relaxed, undid that and relaxed again, and kept any form that was over 0.04 eV lower with no O–O or metal–metal bond. A wider search can still find lower ones. A sputtered or ALD film isn't made so, and its structure may differ.", "known_errors": "In six cells of different compositions, r²SCAN's search for the ionised vacancy went on with more starts at every O, about 65% more hops and a longer anneal at 1,000 K, which lowered the lowest site in two, by 0.05 and 0.15 eV (2 and 10% of the long-range barrier). None of those cells was of lowered density. A minimum that is nearer to several relaxed films than to the first takes the greatest of their gains, which may be too much. At the search's own sites every method takes r²SCAN's gain, which the lowest has in about a third of the cells. Some of a site's depth in a hybrid may be a gain of the film's that r²SCAN lacks. The remaining tests were of defects at single sites in such films. Forms in five compositions were relaxed again in cells eight times as large, in r²SCAN at the lower cutoff and with no new search. Some bare vacancies then gave their electrons to the band, and fell by 0.4 to 1.5 eV (30% of r²SCAN's gap or more), so the small cell can hold forms that a film wouldn't. They were all three neutral ones whose filled level lay within 0.3 eV of the conduction edge, three of 13 from there to 0.7, and seven of nine at +1 within 0.6, but none of 13 deeper forms. With electrons kept at the defect, 39 levels moved by 0.05 eV (root mean square; 4% of that gap), and 81 formation energies by 0.06, but 20 others, in which more than five atoms move over 0.5 Å, by 0.18 (15%). At the same structures, 16 r²SCAN levels differed in VASP by 0.04 eV, and 40 formation energies by 0.07 (root mean squares; 3 and 5% of the gap). From each method's conduction edge, 29 levels lay on average 0.57 eV higher in r²SCAN than in the RPA with G₀W₀'s edge, and 0.40 higher in HSE06 (19 and 14% of G₀W₀'s gap). DD-PBE0's and HISS's differed from the RPA's by 2 and 5% of it (root mean squares), though their gaps are 17% wider.", "lab_check": "We found no measured thermodynamic level or formation energy of this defect in an amorphous film, so those and their trends with composition are unchecked. In crystalline ZnO, each method makes the vacancy deep, with no stable +1 charge, as is observed. Its filled level's depth there was 32% (1.0 eV) less than its absorption peak's energy in HSE06, which misses our bar of 0.8 eV, and 9 to 11% less in DD-PBE0 and HISS. With no bar set, 53 neutral vacancies' filled levels in amorphous InGaZnO₄ were compared with the mean optical depths of states in two sorts of transistor, which were put down to vacancies only by comparison with DFT. On average HSE06's were 17 and 31% too shallow, DD-PBE0's 36 and 13% too deep, and HISS's within 15%. HSE06's gap of amorphous InGaZnO₄ is 21% under measured ones, and DD-PBE0's and HISS's are 8 to 9% over.", "cell": {"name": "cell 1", "atoms": "In48 Ga24 O108", "side_Å": 13.25, "film's_density_g/cm³": 6.44, "defects_per_cm³": "4e+20"}, "table_in_r²SCAN": {"columns": "the O that was taken out and its metals; after a plain relaxation, the O whose place is vacant, the furthest move of an atom in Å and the energy; and the energy of the lowest minimum that was found with the first O's place vacant. Energies are in eV, over the table's lowest.", "rows": ["72 In3Ga 72 0.5 1.24 1.24", "74 In2Ga 74 0.9 1.15 1.05", "75 In3Ga 75 1.1 2.29 2.29", "76 In4 76 1.3 1.78 1.78", "77 In3 77 0.6 1.82 1.82", "78 In3 78 1.1 1.13 0.71", "79 In4 79 0.6 0.95 0.95", "80 In2Ga 117 2.3 0.38 0.83", "81 In2Ga2 81 1.0 1.35 1.35", "82 In2Ga 172 2.6 0.94 none", "83 In3Ga 177 1.6 0.56 0.64", "84 InGa2 84 0.8 3.15 3.15", "85 In3Ga 85 1.3 2.38 2.38", "86 In3 86 0.6 1.98 1.98", "87 In4 87 0.8 1.69 1.20", "88 In4 103 1.5 1.36 1.00", "89 In2Ga2 120 1.9 0.54 none", "90 In4 90 1.0 1.12 1.03", "91 In3 91 0.3 1.68 1.35", "92 In2Ga 92 1.2 3.09 3.09", "93 In3Ga 93 0.7 2.25 2.02", "94 In3 94 1.3 1.32 1.18", "95 InGa2 160 1.5 1.88 3.38", "96 In4 96 1.2 1.79 1.79", "97 In2Ga 97 1.5 1.08 1.08", "98 InGa2 98 0.9 2.33 2.33", "99 In2Ga 99 0.5 1.91 1.86", "100 In4 101 2.1 1.42 3.36", "101 In3Ga 101 0.9 1.44 1.42", "102 In2Ga 102 0.6 1.37 1.26", "103 In4 121 1.5 1.31 0.43", "104 In2Ga 104 1.1 1.57 1.50", "105 In2Ga 105 1.4 1.03 1.03", "106 InGa2 106 1.0 0.59 0.59", "107 In2Ga 107 1.1 0.98 0.49", "108 In2Ga 108 1.0 2.17 2.04", "109 In2Ga 109 0.6 1.74 1.74", "110 InGa2 169 1.9 0.61 none", "111 In2Ga 111 0.5 1.93 1.36", "112 In2Ga 112 1.2 1.25 1.25", "113 In2Ga 113 0.9 2.33 1.89", "114 In2Ga 114 1.1 1.46 1.46", "115 In3 115 0.9 1.67 1.67", "116 InGa2 116 1.0 2.10 2.10", "118 InGa2 118 1.1 0.00 0.00", "119 In2Ga 119 0.8 1.83 1.83", "120 In2Ga2 120 1.1 1.14 0.36", "121 In4 121 0.6 1.36 0.83", "122 In3Ga 122 1.0 0.68 0.64", "123 In3Ga 123 1.5 2.14 1.85", "124 In3Ga 124 1.0 2.77 2.77", "125 InGa2 118 1.5 0.00 0.18", "126 In3 126 0.6 1.50 1.27", "127 In4 127 0.9 2.14 2.14", "128 In2Ga 128 1.1 1.48 1.32", "129 In2Ga 129 1.3 2.44 2.44", "130 In3 130 0.7 2.50 2.50", "131 InGa2 94 2.0 1.37 2.62", "132 InGa2 117 3.1 0.38 2.68", "133 In3Ga 133 1.4 1.04 0.98", "134 In3Ga 117 1.6 0.38 none", "135 In2Ga 135 0.7 1.29 0.78", "136 In3Ga 136 0.9 1.44 1.28", "137 In4 137 0.5 2.62 2.62", "138 In4 138 0.5 2.14 1.58", "139 In3 103 1.6 1.06 1.61", "140 In4 140 0.5 1.96 1.68", "141 In4 141 0.8 1.79 1.79", "142 In2Ga 142 0.9 1.49 1.49", "143 In3Ga 143 1.0 0.55 0.19", "144 In2Ga 144 1.2 1.04 0.99", "145 In2Ga 145 1.0 1.29 0.52", "146 In2Ga2 146 1.3 1.57 1.45", "147 In2Ga2 147 1.2 0.65 0.65", "148 In4 148 0.7 1.39 1.39", "149 In3 93 1.5 2.19 none", "150 In4 150 0.8 1.99 1.99", "151 Ga3 151 1.3 2.18 1.90", "152 In2Ga 152 0.9 0.97 0.97", "153 In2Ga 153 0.7 2.74 2.27", "154 InGa2 154 1.1 1.28 0.82", "155 In2Ga2 155 0.9 1.11 1.08", "156 In2Ga 125 1.7 2.13 2.39", "157 In2Ga2 157 1.0 2.66 2.48", "159 In2Ga 154 1.8 0.82 1.99", "160 InGa3 160 1.1 1.41 1.41", "161 In4 161 0.7 2.65 2.65", "162 In2Ga 136 1.7 1.70 none", "163 InGa2 163 0.6 2.32 1.20", "164 In4 122 2.4 0.68 1.59", "165 In4 165 0.8 0.82 0.82", "166 In3 166 0.4 1.72 1.36", "167 In2Ga 167 0.8 1.22 0.15", "168 In4 168 0.6 1.91 1.91", "169 In2Ga 169 0.5 0.37 0.18", "170 InGa2 170 1.1 1.32 1.32", "171 In2Ga2 171 0.9 2.27 2.27", "172 In2Ga2 172 0.8 0.94 0.79", "173 In2Ga 173 1.3 1.67 1.20", "174 In3Ga 167 1.6 0.64 none", "175 In3Ga 167 2.1 0.64 0.68", "176 In2Ga 176 0.9 2.24 2.11", "177 In3Ga 177 1.2 0.56 0.56", "178 In3Ga 178 0.8 2.21 2.21", "179 In2Ga 179 1.2 0.86 0.81"], "after_a_plain_relaxation": {"mean_eV": 1.5, "standard_deviation_eV": 0.68, "mean_by_metals_eV": {"InGa2": "1.33 at 13 sites", "In2Ga2": "1.36 at 9 sites", "In3Ga": "1.37 at 17 sites", "In2Ga": "1.51 at 33 sites", "In4": "1.64 at 20 sites", "In3": "1.69 at 11 sites"}}}, "O_whose_plain_relaxation_failed_or_spanned_the_cell": {"In2Ga": 2, "InGa3": 1}, "cell's_gap_eV": {"r²SCAN": 1.44, "HSE06": 2.44, "DD-PBE0": 3.22, "HISS": 3.4, "HSE06, relaxed": 2.55}, "lowest_at_charge_+2": [{"site": "O 118 (InGa2)", "its_metals_in_the_perfect_film_(and_how_many_O_each_has)": "Ga at 1.89 Å (5 O), Ga at 1.90 Å (4 O), In at 2.18 Å (5 O)", "film's_change": {"furthest_move": "O by 1.15 Å", "move_over_0.5_Å": "1 O, 1 Ga and 1 In", "bonds_broken": "1 Ga–O", "bonds_made": "2 Ga–O"}, "atoms_within_3.5_Å_xyz": "O 1.10 0.58 -0.83; Ga 1.47 0.98 1.01; Ga 1.30 -0.92 -1.92; In -2.67 0.00 -0.48; O -1.95 -1.94 -0.26; O -0.17 2.52 1.22; O -1.78 1.72 -1.36; O 0.67 0.55 2.74; O 1.65 -2.35 -0.85; In 0.19 1.71 -2.55; O 2.93 -0.26 1.16; O -2.62 1.16 1.35; O 0.06 -0.38 -3.20; Ga -1.18 3.01 -0.19; O 0.48 -2.68 1.95", "formation_energy_eV": {"r²SCAN": 1.4, "HSE06": 1.58, "DD-PBE0": 2.28, "HISS": 2.65, "HSE06, relaxed": 1.7}}, {"site": "O 118 (InGa2)", "its_metals_in_the_perfect_film_(and_how_many_O_each_has)": "Ga at 1.89 Å (5 O), Ga at 1.90 Å (4 O), In at 2.18 Å (5 O)", "film's_change": {"furthest_move": "O by 1.12 Å", "move_over_0.5_Å": "2 O, 1 In and 1 Ga", "bonds_broken": "1 In–O and 1 Ga–O", "bonds_made": "2 In–O and 2 Ga–O"}, "atoms_within_3.5_Å_xyz": "O 1.12 0.63 -0.84; Ga 1.46 0.98 1.01; Ga 1.30 -0.89 -1.92; O -2.04 -1.71 -0.23; In -2.74 0.15 -0.49; O -0.18 2.50 1.23; O 0.66 0.54 2.74; O -1.78 1.82 -1.36; O 1.64 -2.32 -0.86; In 0.20 1.77 -2.53; O 2.91 -0.26 1.17; O 0.06 -0.34 -3.19; O -2.68 1.21 1.40; Ga -1.16 3.08 -0.17; O 0.49 -2.70 1.94", "formation_energy_eV": {"r²SCAN": 1.49, "HSE06": 1.66, "DD-PBE0": 2.35, "HISS": 2.7, "HSE06, relaxed": 1.78}}, {"site": "O 143 (In3Ga)", "its_metals_in_the_perfect_film_(and_how_many_O_each_has)": "Ga at 1.96 Å (5 O), In at 2.19 Å (6 O), In at 2.23 Å (6 O), In at 2.39 Å (5 O)", "film's_change": {"furthest_move": "Ga by 1.55 Å", "move_over_0.5_Å": "1 Ga, 8 O and 2 In", "bonds_broken": "6 In–O and 3 Ga–O", "bonds_made": "1 In–O and 3 Ga–O"}, "atoms_within_3.5_Å_xyz": "In 2.10 0.14 -0.57; O -1.05 -0.94 -1.76; O -1.63 1.58 -0.12; O 1.74 -1.59 0.50; O 1.33 2.00 -1.15; Ga -0.47 2.26 -1.35; In -2.61 -0.06 -0.83; In -0.03 -2.26 1.62; O -1.15 -0.73 2.45; O 0.56 1.91 2.25; O -1.79 -2.55 0.33; O 1.67 -0.68 -2.64; Ga -0.40 0.75 3.19; Ga -1.13 -2.78 -1.69", "formation_energy_eV": {"r²SCAN": 1.59, "HSE06": 1.44, "DD-PBE0": 2.12, "HISS": 2.23, "HSE06, relaxed": 1.55}}], "lowest_at_charge_0,_from_242_starts": [{"site": "O 177 (In3Ga)", "trapped_electrons": {"of_the_highest_filled_level": "In with 3 O has 23% (and gains 0.67 e), In with 5 O has 15% (and gains 0.43 e)", "closest_of_those_metals": "In–In at 2.79 Å, against 3.27 in the perfect film"}, "film's_change": {"furthest_move": "O by 1.04 Å", "move_over_0.5_Å": "3 O", "bonds_broken": "2 In–O", "bonds_made": "1 In–O and 1 Ga–O"}, "atoms_within_3.5_Å_xyz": "In -0.72 1.00 1.19; O 1.45 -0.61 1.18; In -1.55 -0.09 -1.23; Ga 0.73 -2.05 0.23; O -0.98 -2.19 -0.45; In 2.30 1.28 0.62; O 1.11 2.47 -0.80; O -0.11 -0.12 -2.83; O 0.93 1.85 2.21; O 1.84 -2.15 -1.23; Ga -0.60 3.01 -1.25; Ga 1.10 -1.50 -2.81; O -2.20 0.39 2.53; O -1.12 3.13 0.71; O -2.11 1.99 -1.82", "formation_energy_eV": {"r²SCAN": 2.78, "HSE06": 2.47, "DD-PBE0": 2.5, "HISS": 2.8, "HSE06, relaxed": 2.49}}, {"site": "O 144 (In2Ga)", "trapped_electrons": {"of_the_highest_filled_level": "In with 3 O has 28% (and gains 0.76 e), In with 5 O has 11% (and gains 0.28 e)", "closest_of_those_metals": "In–In at 2.88 Å, against 3.33 in the perfect film"}, "film's_change": {"furthest_move": "Ga by 0.34 Å"}, "atoms_within_3.5_Å_xyz": "In 1.01 1.02 -1.02; In 0.72 -1.81 -0.52; Ga -2.25 -0.34 -0.69; O -1.07 -1.21 -1.87; O -0.56 -2.31 1.05; O -1.98 1.44 -1.26; O -2.54 -0.23 1.07; In -1.19 -1.05 2.52; O -0.70 0.94 2.86; O 0.47 3.02 -0.62; In -1.42 2.81 0.34; O 2.34 0.82 2.16; O 2.69 -1.91 0.52; O 3.11 1.27 -0.68; O 0.80 1.13 -3.19; O 1.57 -1.97 -2.42", "formation_energy_eV": {"r²SCAN": 2.82, "HSE06": 2.56, "DD-PBE0": 2.59, "HISS": 2.93, "HSE06, relaxed": 2.57}}], "level_(+2/0)_from_the_conduction_edge_eV": {"r²SCAN": 0.69, "HSE06": 0.51, "DD-PBE0": 0.19, "HISS": 0.29, "HSE06, relaxed": 0.47}, "methods_agree_on_its_sign": true, "notes": ["The defect was undone at 33 minima of charge +2, and gains of up to 0.28 eV were added back at 7 of all 488."], "run_times": ["rough r²SCAN relaxations of a search, in our DFT code, 103 runs (179 atoms): 54 to 770 s each on 8 vCPUs (AMD EPYC, Intel Xeon).", "relaxations with a learned potential, and not DFT, 2 runs (179 atoms): 101 to 121 s each on one shared H100.", "anneals by molecular dynamics, and relaxations with a learned potential, and not DFT, 2 runs (179 atoms): 138 to 308 s each on one shared H100.", "r²SCAN single points at the search's sites, with the search for lower states, in our DFT code, 7 runs (179 atoms): 43 to 97 s each on one H200.", "rough r²SCAN relaxations of a search, in our DFT code, 32 runs (179 to 180 atoms): 14 to 43 s each on one H200.", "r²SCAN relaxation and single point, in our DFT code, 10 runs (179 to 180 atoms): 12 to 18 s each on one H200.", "single points in HSE06, DD-PBE0, HISS, with the search for lower states, in our DFT code, 18 runs (179 to 180 atoms): 37 to 75 s each on one H200.", "HSE06 relaxation and single point, in our DFT code, 10 runs (179 to 180 atoms): 20 to 30 s each on one H200.", "single points in r²SCAN, HSE06, DD-PBE0, HISS, with the search for lower states, in our DFT code (180 atoms): 141 s on one H200.", "single points in HSE06, with the search for lower states, in our DFT code (180 atoms): 38 s on one H200.", "the whole cell's rough r²SCAN force constants, by finite differences, in our DFT code, 15 runs (179 atoms): 128 to 197 s each on one H200.", "r²SCAN saddle search and single point, in our DFT code, 8 runs (179 atoms): 12 to 19 s each on one H200.", "HSE06 saddle search and single point, in our DFT code, 8 runs (179 atoms): 27 to 53 s each on one H200.", "the molecule O₂ in each method, in our DFT code (2 atoms): 82 s on one H200."]}